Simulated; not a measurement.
{"formula": "ZrSiO4", "space_group": "I4_1/a", "property": "elastic stiffness", "method": {"name": "r²SCAN, from the stresses under strains of about 1% with the atoms relaxed, at 0 K", "program": "dft", "known_error": "In our tests of r²SCAN on semiconductors and insulators without moments, the bulk modulus was typically 6% from the measured one (167 crystals), and the shear modulus 4%, mostly too high (57)."}, "notes": ["The constants are the independent ones, in Voigt's notation, with x along a and y in the plane of a and b.", "The first three moduli are a polycrystal's, as Hill's means of Reuss's and Voigt's bounds, and they give the sound speeds and the Debye temperature. The hydrostatic bulk modulus is a single crystal's, in the limit of zero pressure. The minimum conductivity is Cahill's estimate of what vibrations alone would carry in the same solid fully disordered, at high temperature, and isn't the crystal's.", "An elastically stable crystal can still have unstable vibrations.", "The remaining notes are on the crystal's structure and ground state.", "The measured crystal that matches it was made under high pressure, and may be only metastable at normal pressure.", "A real form can lie above another if it is made at high pressure or temperature. DFT can also misrank two forms, as r²SCAN puts rutile above anatase, and hcp Co above bcc.", "The gap in r²SCAN is typically 20 to 30% too narrow, by our tests."], "structure": {"origin_choice": 2, "cell": {"a": 4.739, "c": 10.534}, "sites": [["Zr", "4a", 0, 0.25, 0.125], ["Si", "4b", 0, 0.25, 0.625], ["O", "16f", 0.157, 0.0087, 0.2977]], "relaxed_in": "r²SCAN", "starting_structure": "a measured one from the Crystallography Open Database"}, "values": {"bulk_modulus_GPa": 246, "shear_modulus_GPa": 115, "young_modulus_GPa": 298, "poisson_ratio": 0.3, "elastically_stable": true, "elastic_constants_GPa": {"C11": 449, "C12": 197, "C13": 156, "C33": 335, "C44": 98.4, "C66": 149, "C16": 28.5}, "density_g_per_cm3": 5.15, "hydrostatic_bulk_modulus_GPa": 242, "bulk_modulus_bounds_GPa": [242, 250], "shear_modulus_bounds_GPa": [112, 117], "universal_anisotropy_index": 0.26, "bulk_over_shear_modulus": 2.15, "young_moduli_along_x_y_z_GPa": [326, 326, 259], "linear_compressibilities_along_x_y_z_per_TPa": [1.07, 1.07, 1.99], "longitudinal_sound_speed_km_per_s": 8.81, "transverse_sound_speed_km_per_s": 4.72, "mean_sound_speed_km_per_s": 5.27, "debye_temperature_K": 732, "minimum_lattice_thermal_conductivity_W_per_m_K": 2.2}, "measured": ["Measured on ZrSiO4 (zircon, I41/amd): Debye temperature 725 K (derived from elastic constants).", "Measured on ZrSiO4 (zircon, metamict): Debye temperature 607.5 K (single crystal, 298 K, from elastic constants, metamict (radiation-damaged), another sample, Hill average, ultrasonic pulse).", "Measured on ZrSiO4 (zircon, I41/amd): Debye temperature 725 K (from elastic constants set iii).", "Measured on ZrSiO4 (zircon, I41/amd): Poisson's ratio 0.25 (298 K).", "Measured on ZrSiO4 (phase not stated): Poisson's ratio 0.25 (298 K).", "Measured on ZrSiO4 (zircon, I41/amd): Young's modulus 207 GPa (ceramic, sintered, 5-15% porosity).", "Measured on ZrSiO4 (zircon, I41/amd): Young's modulus 206 GPa.", "Measured on ZrSiO4 (phase not stated): Young's modulus 195 GPa (298 K).", "Measured on ZrSiO4 (zircon, I41/amd): bulk modulus 224.9 GPa (single crystal, 300 K, single-crystal X-ray diffraction in diamond-anvil cell).", "Measured on ZrSiO4 (zircon, I41/amd): bulk modulus 227 GPa.", "Measured on ZrSiO4 (I41/amd): bulk modulus 224.5 GPa (single crystal, isothermal).", "Measured: density 5.19 g/cm³ (scheelite type).", "Measured on ZrSiO4 (zircon, metamict): longitudinal speed of sound 8.308 km/s (single crystal, 298 K, metamict (radiation-damaged), Hill average from single-crystal elastic constants, ultrasonic pulse).", "Measured on ZrSiO4 (I41/amd): mean speed of sound 5.351 km/s (measured elastic constants).", "Measured on ZrSiO4 (phase not stated): shear modulus 109 GPa (isotropic average).", "Measured on ZrSiO4 (zircon, metamict): transverse speed of sound 4.479 km/s (single crystal, 298 K, metamict (radiation-damaged), Hill average from single-crystal elastic constants, ultrasonic pulse).", "Measured on ZrSiO4 (metamict zircon): transverse speed of sound 4.086 km/s (298 K, metamict, Hill average of single-crystal constants, ultrasonic pulse)."], "ground_state": {"method": "r²SCAN", "program": "dft", "energy_above_hull_meV_per_atom": 69, "magnetic_order": "none"}, "notes_on_the_results": {"notes": ["The remaining notes are on the crystal's structure and ground state.", "The crystal lies 69 meV per atom above another structure of this formula, a measured one (COD 9002555) in space group I4_1/amd."]}, "run_times": {"this_property": ["r²SCAN relaxation in a fixed cell for the elastic constants (12 atoms, 144 k-points, 6 steps): 2.0 min on 4 vCPUs (Intel Xeon).", "r²SCAN relaxation in a fixed cell for the elastic constants, 3 runs (12 atoms, 144 k-points): from 11 s to 22 s (both of those: 5 steps) on 16 vCPUs (Intel Xeon), summing to 53 s.", "Together these used 22 vCPU-minutes."]}}